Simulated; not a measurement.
{"formula": "La3Ir2Ge7", "space_group": "Cmmm", "property": "optical response and colour of a metal", "method": {"name": "r²SCAN", "program": "dft", "known_error": "In our tests on 21 metals, its reflectance near 633 nm missed the measured one by 4 percentage points in the median, but by 19 to 28 in copper, TiN and AuAl₂, and in an earlier test by 38 in VN."}, "notes": ["The spectrum is that of independent particles, without local fields or spin–orbit coupling. The free electrons' damping isn't calculated, but taken as 0.1 eV. The transitions between bands are smeared by 0.1 eV, and their lifetimes, which would smooth peaks and dips, are left out.", "A reflectance is a flat surface's at normal incidence, and the colour is that of its mirror reflection in daylight. They and ε are means over polarisations. The film is free-standing and has that mean ε, and the sunlight is AM1.5G. The sphere is far smaller than the wavelength, and a value for a range is a mean over photon energy. The dip is the lowest clear local minimum from 390 to 750 nm, and its place is only rough.", "r²SCAN misplaces the f levels of La, so the transitions from or to them are unreliable.", "The lowest plasmon is taken as the first energy at which ε₁ rises through zero with an ε₂ under 2, or under 5 if that zero is sharp. The strongest peak of energy loss can lie far higher. Over 8 eV ε₁ often grazes zero, so the plasmon can be many eV wide, and another zero could have counted. Its energy hasn't been tested against measurement."], "values": {"unscreened_plasma_energy_of_free_electrons_eV": 3.52, "least_unscreened_plasma_energy_over_polarisations_eV": 2.27, "polarisation_of_plasmon_and_onset": "along a", "lowest_plasmon_eV": 15.4, "interband_onset_eV": null, "reflectance_percent": {"450 nm": 52, "550 nm": 54, "633 nm": 52, "650 nm": 52}, "permittivity_at_633_nm": {"ε1": 3.6, "ε2": 22}, "dip_in_reflectance": {"wavelength_nm": 700, "reflectance_percent": 52}, "interband_ε2": {"0.5 eV": 52, "0.75 eV": 34, "1 eV": 31, "1.25 eV": 24, "1.5 eV": 21, "2 eV": 22, "3 eV": 14, "5 eV": 9.4}, "colour_CIELAB": {"L*": 78, "a*": -3, "b*": 2, "C*": 4}, "sunlight_absorbed_by_an_opaque_piece_percent": 44, "daylight_through_a_10_nm_film_percent": 20, "width_of_hyperbolic_range_eV": 0.0, "absorption_of_a_small_sphere_in_water_um2_per_um3": {"400 to 700 nm": 14, "700 to 1350 nm": 5.7}, "mean_interband_ε2_from_800_to_2500_nm": 31}, "structure": {"cell": {"a": 4.391, "b": 26.215, "c": 4.415}, "sites": [["La", "2a", 0, 0, 0], ["La", "4j", 0, 0.3171, 0.5], ["Ir", "4i", 0, 0.1289, 0], ["Ge", "2c", 0.5, 0, 0.5], ["Ge", "4i", 0, 0.2221, 0], ["Ge", "4i", 0, 0.4141, 0], ["Ge", "4j", 0, 0.086, 0.5]], "relaxed_in": "r²SCAN", "starting_structure": "a guess, made by putting other elements into a known structure and scaling its cell"}, "ground_state": {"method": "r²SCAN", "program": "dft", "energy_above_hull_meV_per_atom": 70, "magnetic_order": "none"}, "notes_on_the_results": {"notes": ["The free electrons' plasma energy is 3.52 eV (4.1 along a, 2.3 along b and 3.9 along c). The plasmon is given for light polarised along a, where the crystal conducts best. That polarisation's ε₁ first rises through zero at 1.50 eV, but with an ε₂ of 17 that is too damped to count as a plasmon. The lowest zero that is sharp, or has little loss, is the plasmon at 15.40 eV.", "For light polarised along a, the ε₂ of the transitions between bands is already over 1 at 0.3 eV, the lowest energy that is looked at, so no onset is given. A clear window, in which it stays under 1 just above the plasmon, is looked for only where the plasmon lies under 5 eV.", "At 633 nm, by axis, ε is 4.5 + 20i along a, −0.42 + 30i along b and 6.8 + 17i along c. Depending on the polarisation, it reflects 50% along a, 60% along b and 47% along c, a contrast of 13 points.", "The absorption of a small sphere of it in water has no strong, clear peak between 0.5 and 5 eV, but rises to 54 μm² per μm³ by 5 eV. The sphere's plasmon needs ε₁ near −3.5 and a small ε₂.", "From 2.27 eV to 4.03 eV, ε₁ is negative for one polarisation and positive for another, and that is the widest of several such stretches. But to count as hyperbolic it has to be larger in size than ε₂ in both, and no such range is 0.05 eV wide. Within that stretch it comes nearest at 3.36 eV, where ε is −0.71 + 14i along a, −1.6 + 14i along b and 1.6 + 13i along c."]}, "run_times": {"this_property": ["r²SCAN single point with independent-particle optics (12 atoms, 240 k-points, 203 bands, k·p interpolation between the k-points): 5.0 min on 4 vCPUs (Intel Xeon)."]}}